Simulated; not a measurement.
{"formula": "RbAlF4", "space_group": "I4/mcm", "property": "electric field gradients and quadrupole couplings", "method": {"name": "r²SCAN", "program": "dft", "known_error": "In our tests on 74 crystals, 83 quadrupole couplings of various elements lay typically 10% from the measured ones, and within 25% four times in five, though small ones can be far off."}, "notes": ["The gradients are for atoms at rest. Vzz is the tensor's principal value of largest size. A coupling is the size of eQVzz/h, for the isotope's tabulated quadrupole moment Q (Stone, IAEA, INDC(NDS)-0833, 2021). A site's number counts its element's sites in the structure's order.", "The remaining notes are on the crystal's structure and ground state.", "A real form can lie above another if it is made at high pressure or temperature. DFT can also misrank two forms, as r²SCAN puts rutile above anatase, and hcp Co above bcc.", "The gap of a halide in r²SCAN is typically 25 to 35% too narrow, by our tests."], "values": {"sites": {"Rb1": {"Vzz_1e21_V_per_m2": 3.49, "asymmetry": 0.0, "isotope": "87Rb", "quadrupole_coupling_size_MHz": 11.3, "highest_NQR_line_MHz": 5.63}, "Rb2": {"Vzz_1e21_V_per_m2": -1.51, "asymmetry": 0.23, "isotope": "87Rb", "quadrupole_coupling_size_MHz": 4.89, "highest_NQR_line_MHz": 2.47}, "Al1": {"Vzz_1e21_V_per_m2": -2.97, "asymmetry": 0.13, "Vzz_axis": "along c (towards a neighbouring F)", "isotope": "27Al", "quadrupole_coupling_size_MHz": 10.5, "highest_NQR_line_MHz": 3.15}, "Al2": {"Vzz_1e21_V_per_m2": -3.01, "asymmetry": 0.17, "Vzz_axis": "along c (towards a neighbouring F)", "isotope": "27Al", "quadrupole_coupling_size_MHz": 10.7, "highest_NQR_line_MHz": 3.18}, "F1": {"Vzz_1e21_V_per_m2": 5.9, "asymmetry": 0.05}, "F2": {"Vzz_1e21_V_per_m2": 10.0, "asymmetry": 0.45}, "F3": {"Vzz_1e21_V_per_m2": 10.1, "asymmetry": 0.3}, "F4": {"Vzz_1e21_V_per_m2": 11.6, "asymmetry": 0.1}, "F5": {"Vzz_1e21_V_per_m2": 6.56, "asymmetry": 0.11}}}, "structure": {"cell": {"a": 11.682, "c": 12.531}, "sites": [["Rb", "4a", 0, 0, 0.25], ["Rb", "16l", 0.1595, 0.6595, 0.1864], ["Al", "4d", 0, 0.5, 0], ["Al", "16k", 0.0767, 0.2077, 0], ["F", "8g", 0, 0.5, 0.1395], ["F", "8h", 0.2808, 0.7808, 0], ["F", "16k", 0.0013, 0.6558, 0], ["F", "16k", 0.0665, 0.8578, 0], ["F", "32m", 0.0795, 0.2091, 0.1404]], "relaxed_in": "r²SCAN", "starting_structure": "a measured one from the Crystallography Open Database"}, "ground_state": {"method": "r²SCAN", "program": "dft", "energy_above_hull_meV_per_atom": 6, "magnetic_order": "none"}, "notes_on_the_results": {"notes": ["By Löwdin's projections, Al1's p orbital along the axis of Vzz holds 0.39 electrons, and the two across it 0.37 each on average; Al2's p orbital along the axis of Vzz holds 0.38 electrons, and the two across it 0.37 each on average. These counts move charge from anions to cations, so they compare only between sites with like neighbours, and to about 0.03 electron. In our tests an imbalance of under 0.2 electron followed the gradient poorly.", "The remaining notes are on the crystal's structure and ground state.", "The crystal's relaxation began in space group I-4c2 with 60 atoms in the primitive cell, and ended within 0.03 Å of the higher symmetry of space group I4/mcm.", "The crystal lies 6 meV per atom above another structure of this formula, a measured one (COD 1000455) in space group P4/mbm."]}, "run_times": {"this_property": ["r²SCAN single point with electric field gradients (60 atoms, 75 k-points): 19 s on 16 vCPUs (Intel Xeon).", "r²SCAN single point (60 atoms, 75 k-points): 29 s on 16 vCPUs (AMD EPYC).", "Together these used 13 vCPU-minutes."]}}